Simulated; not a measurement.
{"formula": "C7H6Cl2N2O", "space_group": "P2_1/c", "property": "relaxed structure and formation energy", "method": {"name": "r²SCAN+rVV10", "program": "dft", "known_error": "On molecular and organic crystals with hydrogen in our tests, none with a Hubbard U, it put 14 formation energies 0.1 eV per atom below their measured enthalpies, and made volumes 5% too small, on average. Its competing phases and elements may have used any of our builds. Put on one zero, their energies agreed within 0.13 meV per atom in nine of ten, but about one magnetic run in fifty ended in another state."}, "notes": ["The hull is built from a list of measured and predicted phases of these elements, in the same method. Most of those were relaxed by a learned potential and then loosely by DFT, which in a few left the potential's cell as it was.", "The formation energy leaves out zero-point energy, which matters with so much hydrogen, and in our tests those of compounds rich in N–H bonds lay 0.06 to 0.19 eV per atom below their measured enthalpies.", "The cohesive energy is relative to free atoms, and not to free molecules.", "An organic compound can lie far above the hull and still keep, since its bonds change only over high barriers.", "The groups are judged by their atoms' distances, and leave out bonds to metals.", "A label such as C1 counts that element's sites, in the structure's order.", "The formation energy is relative to graphite, H₂ molecules, O₂ molecules, N₂ molecules and Cl₂ molecules.", "Our list of phases has no other structure of this formula, so none was compared.", "In a crystal of molecules, the gap in r²SCAN+rVV10 was typically 35 to 45% narrower than by G₀W₀ in our tests."], "structure": {"cell": {"a": 7.483, "b": 14.273, "c": 8.926, "beta": 121.81}, "sites": [["C", "4e", 0.003, 0.1511, 0.1159], ["C", "4e", 0.0406, 0.5077, 0.2591], ["C", "4e", 0.0766, 0.0643, 0.1979], ["C", "4e", 0.1295, 0.2091, 0.0645], ["C", "4e", 0.1956, 0.6789, 0.4226], ["C", "4e", 0.24, 0.5367, 0.3044], ["C", "4e", 0.3196, 0.6223, 0.3871], ["H", "4e", 0.0225, 0.5589, 0.805], ["H", "4e", 0.2137, 0.2047, 0.7747], ["H", "4e", 0.2705, 0.1475, 0.5022], ["H", "4e", 0.3324, 0.0089, 0.7739], ["H", "4e", 0.4754, 0.645, 0.4228], ["H", "4e", 0.4897, 0.1812, 0.6774], ["O", "4e", 0.1349, 0.1899, 0.9322], ["N", "4e", 0.2308, 0.2187, 0.6709], ["N", "4e", 0.3449, 0.1538, 0.6355], ["Cl", "4e", 0.2924, 0.7122, 0.0193], ["Cl", "4e", 0.3236, 0.0258, 0.2514]], "relaxed_in": "r²SCAN+rVV10", "before_relaxation": {"source": "a measured one from the Crystallography Open Database", "space_group": "P2_1/c", "cell": {"a": 7.551, "b": 14.483, "c": 9.064, "beta": 120.81}, "sites": [["C", "4e", 0.0092, 0.1511, 0.1132], ["C", "4e", 0.0329, 0.509, 0.2641], ["C", "4e", 0.0833, 0.0662, 0.195], ["C", "4e", 0.1352, 0.2104, 0.0642], ["C", "4e", 0.1885, 0.6767, 0.4261], ["C", "4e", 0.2309, 0.5362, 0.3095], ["C", "4e", 0.31, 0.6201, 0.3905], ["H", "4e", 0.0222, 0.5478, 0.7941], ["H", "4e", 0.2166, 0.2103, 0.7553], ["H", "4e", 0.2702, 0.1373, 0.5223], ["H", "4e", 0.313, 0.0032, 0.7848], ["H", "4e", 0.4453, 0.6385, 0.421], ["H", "4e", 0.4654, 0.1747, 0.6605], ["O", "4e", 0.1477, 0.1924, 0.9371], ["N", "4e", 0.2269, 0.218, 0.6672], ["N", "4e", 0.341, 0.1516, 0.6353], ["Cl", "4e", 0.2874, 0.7171, 0.0243], ["Cl", "4e", 0.3301, 0.0306, 0.2509]]}}, "values": {"formation_energy_eV_per_atom": -0.155, "energy_above_hull_meV_per_atom": 325, "cohesive_energy_eV_per_atom": 4.77, "band_gap_eV": 4.15, "gap_is_direct": false, "least_direct_gap_eV": 4.19, "density_g_per_cm3": 1.68, "volume_Å3_per_atom": 11.25, "magnetic_order": "none", "covalent_groups_of_non_metals_per_formula_unit": {"C7H6Cl2N2O": 1}, "dimensions_of_bonding": 0, "is_polar": false, "nearest_neighbours_Å": {"H–N": 1.02, "C–H": 1.08, "C–O": 1.23, "C–C": 1.39, "C–Cl": 1.74}, "neighbours": {"C1": "3 C (1 at 1.39, 1 at 1.40 and 1 at 1.50 Å)", "C2, C6 and C7": "1 H at 1.08 Å and 2 C at 1.39 Å (C–C–C 119 to 121°)", "C3 and C5": "2 C at 1.39 to 1.40 Å (122° apart) and 1 Cl at 1.74 Å", "C4": "1 O at 1.23 Å, 1 N at 1.33 Å (O–C–N 124°) and 1 C at 1.50 Å", "H1, H4 and H5": "1 C at 1.08 Å", "H2": "1 N at 1.02 Å, facing 1 O at 1.80 Å (N–H···O 169°)", "H3": "1 N at 1.02 Å, facing 1 Cl at 3.02 Å (N–H···Cl 135°, beyond van der Waals contact)", "H6": "1 N at 1.02 Å, facing 1 Cl at 2.77 Å (N–H···Cl 122°)", "O": "1 C at 1.23 Å", "N1": "1 H at 1.02 Å, 1 C at 1.33 Å and 1 N at 1.40 Å (C–N–N 122°)", "N2": "2 H at 1.02 Å (106° apart) and 1 N at 1.40 Å", "Cl1 and Cl2": "1 C at 1.74 Å"}, "lowest_mixture_of_other_formulas": [{"formula": "NH4Cl", "space_group": "P-43m", "share_of_atoms": 0.5, "formation_energy_eV_per_atom": -0.706, "structure_is_from": "the Materials Project"}, {"formula": "C", "share_of_atoms": 0.352}, {"formula": "CO2", "space_group": "Pa-3", "share_of_atoms": 0.083, "formation_energy_eV_per_atom": -1.384, "structure_is_from": "the Materials Project"}, {"formula": "C2Cl6", "space_group": "Pnma", "share_of_atoms": 0.037, "formation_energy_eV_per_atom": -0.301, "structure_is_from": "the Materials Project"}, {"formula": "N2", "space_group": "P4_2/mnm", "share_of_atoms": 0.028, "formation_energy_eV_per_atom": -0.047, "structure_is_from": "the Materials Project"}], "energy_above_that_mixture_meV_per_atom": 325}, "measured": ["Measured at 120 K: a = 7.551 Å, b = 14.483 Å, c = 9.064 Å and β = 120.81° (Wardell et al., Acta Crystallographica C, 2006; COD 2015609). The relaxed volume is 4.8% smaller. In the measured cell, the relaxed fractional coordinates put every atom but H within 0.11 Å of its measured place, and every H within 0.24 Å. A measured place of H is often rough, above all where it was found with X-rays, which hardly see H and put it too near the atom that it is bonded to."], "notes_on_the_results": {"notes": ["DFT reaches this structure both by itself and after a learned potential has taken the relaxation's first steps. No distortion of lower symmetry was looked for, except any that an order of spins or orbitals brings, so the crystal may be unstable against one.", "The strongest bonds, judged by their lengths, form separate C₇H₆ON₂Cl₂ groups, and the shortest contact between those is H–O at 1.80 Å. Between atoms other than H it is O–N at 2.81 Å.", "No moments survive from a start with parallel spins.", "The band gap is indirect, from Γ to a point near k = (0.33, 0, 0.2). The least direct gap lies at the zone-boundary point k = (0.5, 0, 0). Here k is in the reciprocal axes of the conventional cell."]}, "run_times": {"relaxation_and_ground_state": ["The learned potential PET-MAD, first guess at the structure, which DFT may not use (72 atoms): 27 s on 4 vCPUs (AMD EPYC).", "r²SCAN+rVV10 single point, 2 runs (72 atoms, 12 k-points, spin-polarised): 18 to 21 s each on 16 vCPUs (Intel Xeon).", "r²SCAN+rVV10 relaxation, 5 runs (72 atoms): from 12 s (8 k-points, 9 steps) to 30 s (48 k-points, 2 steps) on 16 vCPUs, summing to 1.7 min.", "r²SCAN+rVV10 single point with band energies, 2 runs (72 atoms, 12 k-points): 48 s (bands at 80 k-points) and 72 s (bands at 42 k-points) on 16 vCPUs (Intel Xeon).", "Together these used 72 vCPU-minutes."]}}